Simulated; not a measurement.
{"material": "amorphous SiO₂/largely crystalline HfO₂ with an oxide layer of 75% W and 25% Ge", "family": "dipole layers between amorphous silica and largely crystalline hafnia", "design": {"dopant": "W", "codopant": "Ge", "share": 25}, "added_cations_1e14_per_cm2": {"Ge": 1.81, "W": 5.44}, "method": "Learned potentials made this structure. NEP89 quenched the two films, and PET-MAD relaxed them, and then, with every mass set to 25 u, melted the middle of the stack at 5000 K, held it at 3200 K for 4.5 ps, cooled it to 1400 K in 9 ps and then to 100 K, and relaxed it. r²SCAN at 500 eV (PAW, Γ point, dipole correction) then relaxed it for up to 12 steps, towards 0.12 eV/Å. Atoms tagged 0 stayed where the potentials put them, and those tagged 2 moved as one body. The undoped stacks' and crystalline oxides' values were calculated beforehand in the DFT code, with the same PAW files. A threshold shift is the vacuum step of a blank, which is the same stack with a layer of HfO₂, less this stack's.", "check_against_measurements": "This method missed its check: for six elements, differences between mean shifts were 0.32 V off, where 0.25 was allowed and predicting no change gives 0.44. That supports a large change's direction, and not its size. The other quantities are unchecked. No measured shift was compared for Ge. No measured shift was compared for W.", "limits": "There is no silicon channel, gate metal or fixed charge, and the layer was put at the interface by hand. The potentials have no explicit long-range electrostatics. PET-MAD's energies favour large dipoles more than r²SCAN's do, so it probably exaggerates differences between layers. The slab's free faces can set its gap. The melt's height is fixed by an assumed volume for each oxide, which the added thickness mostly repeats.", "note": "This is one small glass. Its step scatters from glass to glass by 0.6 to 1.2 V, depending on the layer, so only the mean of many is a prediction. A state's shares are as the DFT code divides it among the atoms, and another division would give other shares.", "zero_of_the_shifts": "The blank only adds HfO₂ to HfO₂, which should shift nothing, yet its vacuum step lies 0.26 ± 0.05 V from that of the stack with no layer, for an unknown cause. So the zero of these shifts is unsure by about that much, and those from the blank were mostly more negative than the measured ones.", "threshold_shift_of_all_cells_V": {"mean": -0.291, "standard_error": 0.09, "cells": 120, "mean_from_the_stack_with_no_layer": -0.028}, "r2SCAN": {"vacuum_step_hafnia_less_silica_eV": 0.685, "slab_gap_eV": 1.902, "highest_filled_state_shares": {"Si": 0.0, "O": 0.93, "Hf": 0.07, "W": 0.0, "Ge": 0.0}, "lowest_empty_state_shares": {"Si": 0.01, "O": 0.39, "Hf": 0.03, "W": 0.56, "Ge": 0.01}, "threshold_shift_V": -1.082, "largest_force_left_eV_per_angstrom": 0.106, "dopants": {"Ge": {"effective_coordination_number": 3.92, "oxygen_bond_angstrom": 1.746, "share_of_its_oxygens_on_Si": 0.25, "share_of_its_oxygens_on_Hf": 0.5}, "W": {"effective_coordination_number": 4.87, "oxygen_bond_angstrom": 1.856, "share_of_its_oxygens_on_Si": 0.2, "share_of_its_oxygens_on_Hf": 0.6}}, "Si_O_Si_bridges": 43, "oxygens_on_one_Si": 10, "O_O_bonds": 0}, "structure_from_the_learned_potentials": {"cell_angstrom": [10.5, 10.5, 31.0], "elements": "Si O O Si Si Si Si O O Si Si O Si O O O O O O Si O O Si O O O O Si O Si O Si O O O O O O Si O O O Si O Si O Si Si O Si O Si Si O O Si O O O O O O O Si O Si O O O O O O O O O O Hf O O O O O O Hf Hf O Hf Hf Hf Hf O Hf O O Hf Hf Hf O O O O O O Hf Hf O O O O O O O Hf O O Hf O O O O O Hf O Hf O O O O O O O Hf O Hf O Hf Hf O O O Hf O Hf Hf O W O O Ge O O O W W W O O O W O Ge O O O O O O O O O O W O O", "tags": "111001111100101010001101100110101000101010111000011100101001101101110101111211211211111112111211211121221121112122111221211122121221121121112211111111111111111111111111111111", "positions_angstrom": [[2.296, 7.601, 15.165], [4.801, 7.002, 10.871], [0.228, 9.575, 11.941], [3.596, 3.694, 6.477], [5.059, 10.08, 8.297], [7.681, 4.498, 12.003], [3.936, 5.653, 11.09], [0.714, 1.621, 10.965], [6.598, 3.809, 13.017], [1.073, 8.264, 12.298], [6.963, 6.134, 8.064], [6.933, 4.547, 8.355], [10.202, 0.356, 11.085], [4.485, 0.013, 5.087], [7.005, 5.91, 11.658], [4.47, 0.942, 7.601], [2.542, 2.887, 12.415], [0.477, 1.61, 7.744], [4.698, 9.013, 7.149], [1.615, 8.083, 6.936], [4.574, 9.358, 12.343], [10.474, 5.941, 9.16], [4.222, 6.594, 6.43], [0.434, 4.491, 11.303], [7.904, 3.629, 10.661], [10.227, 4.294, 7.086], [6.672, 10.283, 8.464], [3.533, 9.513, 11.143], [4.702, 4.437, 10.401], [5.058, 1.201, 6.084], [9.014, 4.804, 12.837], [3.952, 9.093, 5.685], [9.923, 10.427, 9.55], [4.401, 7.62, 5.149], [2.312, 8.982, 5.727], [0.42, 6.954, 6.863], [4.038, 5.246, 12.714], [8.428, 6.353, 7.362], [4.376, 3.163, 9.456], [5.656, 6.439, 7.172], [8.884, 0.823, 11.906], [4.059, 3.789, 8.025], [2.285, 1.813, 11.25], [3.204, 2.222, 9.984], [7.188, 3.217, 9.26], [4.502, 2.638, 5.633], [7.608, 0.792, 7.565], [0.862, 3.185, 7.561], [8.03, 2.126, 8.436], [6.067, 9.271, 12.863], [0.137, 6.96, 12.033], [1.076, 5.034, 9.945], [9.959, 5.845, 7.602], [2.048, 3.235, 6.461], [4.657, 1.56, 16.228], [10.395, 0.1, 7.998], [6.948, 7.129, 9.347], [1.39, 3.783, 8.988], [3.802, 5.15, 5.829], [4.282, 9.677, 9.688], [6.015, 6.012, 14.918], [8.996, 0.065, 7.135], [4.408, 3.755, 14.832], [6.431, 7.17, 10.863], [0.916, 9.347, 7.737], [10.482, 5.42, 12.551], [5.802, 2.417, 9.519], [2.787, 0.346, 11.612], [6.688, 1.162, 6.248], [2.465, 5.753, 10.44], [2.917, 7.122, 7.345], [6.879, 8.475, 11.696], [3.934, 9.934, 21.887], [1.314, 3.663, 21.29], [9.799, 0.23, 18.611], [6.798, 0.278, 25.913], [8.228, 2.877, 16.798], [7.987, 1.944, 14.927], [8.728, 6.054, 24.273], [9.822, 5.456, 20.999], [1.999, 10.242, 19.175], [9.992, 4.014, 23.532], [8.752, 9.732, 14.684], [8.351, 1.168, 19.763], [5.443, 0.444, 17.739], [8.418, 7.052, 14.18], [10.323, 4.039, 19.784], [5.425, 6.198, 21.457], [0.282, 2.266, 22.503], [5.326, 5.854, 24.783], [9.197, 7.662, 22.137], [5.603, 2.51, 23.153], [4.466, 6.848, 17.373], [3.639, 9.446, 24.741], [5.827, 10.071, 21.233], [10.356, 5.918, 22.929], [7.665, 7.632, 23.567], [4.075, 2.341, 21.768], [4.408, 2.075, 18.511], [8.724, 3.043, 18.744], [6.711, 4.856, 25.757], [6.199, 4.133, 21.409], [0.431, 7.555, 24.037], [5.558, 9.897, 24.723], [2.783, 8.806, 20.424], [6.596, 8.298, 21.816], [7.472, 2.721, 23.824], [6.485, 6.001, 23.119], [5.032, 4.427, 18.601], [3.764, 4.864, 20.737], [2.05, 2.517, 23.658], [1.345, 8.343, 21.566], [2.803, 0.589, 23.486], [6.124, 7.925, 24.893], [4.349, 7.287, 19.938], [3.352, 5.698, 18.762], [8.596, 4.737, 15.867], [6.444, 0.31, 23.106], [4.684, 4.141, 23.76], [10.413, 1.168, 13.908], [3.572, 6.586, 25.285], [2.803, 4.091, 22.563], [4.049, 7.048, 22.641], [8.47, 8.161, 20.337], [8.607, 9.312, 24.184], [9.951, 0.846, 23.628], [9.507, 2.348, 20.917], [8.963, 2.441, 25.863], [8.906, 10.06, 21.083], [1.899, 5.68, 23.251], [4.519, 1.332, 24.31], [2.532, 4.024, 13.961], [7.236, 1.251, 17.769], [8.24, 0.97, 24.744], [2.083, 7.469, 18.866], [10.346, 9.412, 22.819], [8.365, 4.097, 24.958], [9.592, 7.33, 16.618], [1.345, 0.672, 21.901], [6.415, 1.443, 20.511], [2.522, 7.713, 24.041], [1.517, 9.644, 23.789], [5.049, 3.161, 20.207], [5.799, 7.973, 18.62], [6.735, 0.186, 13.183], [4.986, 7.614, 15.679], [3.191, 4.391, 17.005], [2.409, 8.331, 11.337], [0.684, 1.549, 15.386], [5.847, 8.459, 14.273], [1.444, 0.335, 16.49], [0.962, 5.214, 13.811], [0.928, 0.792, 18.223], [8.496, 0.654, 13.788], [8.243, 6.503, 15.78], [1.931, 2.694, 15.201], [1.191, 2.413, 18.825], [1.462, 6.95, 16.398], [4.621, 3.283, 16.939], [6.833, 7.267, 16.766], [5.424, 4.778, 13.848], [10.059, 7.95, 19.085], [4.725, 9.744, 19.344], [3.402, 8.718, 15.656], [7.149, 9.448, 19.337], [10.107, 2.086, 16.655], [1.501, 8.161, 13.884], [3.536, 6.531, 14.86], [9.707, 5.443, 18.243], [1.413, 5.184, 18.818], [6.321, 3.719, 16.593], [0.431, 6.756, 18.037], [6.959, 6.806, 19.788], [5.478, 9.176, 16.827]]}, "structure_after_r2SCAN": {"cell_angstrom": [10.5, 10.5, 31.0], "elements": "Si O O Si Si Si Si O O Si Si O Si O O O O O O Si O O Si O O O O Si O Si O Si O O O O O O Si O O O Si O Si O Si Si O Si O Si Si O O Si O O O O O O O Si O Si O O O O O O O O O O Hf O O O O O O Hf Hf O Hf Hf Hf Hf O Hf O O Hf Hf Hf O O O O O O Hf Hf O O O O O O O Hf O O Hf O O O O O Hf O Hf O O O O O O O Hf O Hf O Hf Hf O O O Hf O Hf Hf O W O O Ge O O O W W W O O O W O Ge O O O O O O O O O O W O O", "tags": "111001111100101010001101100110101000101010111000011100101001101101110101111211211211111112111211211121221121112122111221211122121221121121112211111111111111111111111111111111", "positions_angstrom": [[2.275, 7.685, 15.125], [4.785, 7.025, 10.79], [0.18, 9.636, 11.948], [3.596, 3.694, 6.477], [5.059, 10.08, 8.297], [7.651, 4.541, 12.0], [3.93, 5.68, 11.056], [0.71, 1.647, 10.944], [6.565, 3.877, 13.026], [1.033, 8.321, 12.265], [6.963, 6.134, 8.064], [6.933, 4.547, 8.355], [10.167, 0.408, 11.074], [4.485, 0.013, 5.087], [6.972, 5.946, 11.638], [4.47, 0.942, 7.601], [2.535, 2.946, 12.374], [0.477, 1.61, 7.744], [4.698, 9.013, 7.149], [1.615, 8.083, 6.936], [4.531, 9.328, 12.32], [10.466, 5.943, 9.156], [4.222, 6.594, 6.43], [0.427, 4.525, 11.299], [7.882, 3.653, 10.667], [10.227, 4.294, 7.086], [6.672, 10.283, 8.464], [3.498, 9.542, 11.126], [4.685, 4.436, 10.404], [5.058, 1.201, 6.084], [8.996, 4.852, 12.81], [3.952, 9.093, 5.685], [9.924, 10.437, 9.545], [4.401, 7.62, 5.149], [2.312, 8.982, 5.727], [0.42, 6.954, 6.863], [4.026, 5.327, 12.681], [8.428, 6.353, 7.362], [4.374, 3.164, 9.458], [5.656, 6.439, 7.172], [8.832, 0.896, 11.846], [4.059, 3.789, 8.025], [2.277, 1.842, 11.239], [3.198, 2.219, 9.963], [7.185, 3.219, 9.265], [4.502, 2.638, 5.633], [7.608, 0.792, 7.565], [0.862, 3.185, 7.561], [8.03, 2.126, 8.436], [6.032, 9.317, 12.827], [0.11, 7.009, 11.995], [1.073, 5.043, 9.936], [9.959, 5.845, 7.602], [2.048, 3.235, 6.461], [4.569, 1.666, 16.226], [10.395, 0.1, 7.998], [6.959, 7.146, 9.329], [1.39, 3.783, 8.988], [3.802, 5.15, 5.829], [4.266, 9.701, 9.679], [5.99, 6.104, 14.893], [8.996, 0.065, 7.135], [4.355, 3.857, 14.814], [6.412, 7.205, 10.836], [0.916, 9.347, 7.737], [10.46, 5.475, 12.528], [5.8, 2.419, 9.521], [2.789, 0.384, 11.629], [6.688, 1.162, 6.248], [2.458, 5.776, 10.408], [2.917, 7.122, 7.345], [6.847, 8.518, 11.661], [3.909, 10.038, 21.847], [1.288, 3.779, 21.26], [9.726, 0.342, 18.559], [6.78, 0.388, 25.882], [8.18, 2.987, 16.784], [7.908, 1.997, 14.91], [8.71, 6.164, 24.242], [9.764, 5.56, 20.97], [1.943, 10.37, 19.115], [9.974, 4.124, 23.501], [8.702, 9.82, 14.635], [8.309, 1.297, 19.743], [5.402, 0.553, 17.728], [8.398, 7.125, 14.116], [10.284, 4.157, 19.768], [5.426, 6.321, 21.429], [0.264, 2.375, 22.473], [5.308, 5.965, 24.752], [9.178, 7.77, 22.104], [5.581, 2.622, 23.134], [4.457, 6.948, 17.334], [3.62, 9.556, 24.71], [5.798, 10.19, 21.209], [10.336, 6.025, 22.902], [7.647, 7.743, 23.536], [4.059, 2.465, 21.75], [4.396, 2.197, 18.506], [8.67, 3.161, 18.716], [6.692, 4.966, 25.726], [6.198, 4.265, 21.356], [0.412, 7.665, 24.006], [5.54, 10.007, 24.692], [2.747, 8.94, 20.358], [6.58, 8.413, 21.779], [7.454, 2.831, 23.792], [6.477, 6.112, 23.086], [5.006, 4.552, 18.564], [3.745, 4.98, 20.708], [2.032, 2.628, 23.627], [1.334, 8.462, 21.514], [2.784, 0.699, 23.454], [6.106, 8.035, 24.862], [4.325, 7.401, 19.897], [3.326, 5.818, 18.755], [8.54, 4.849, 15.842], [6.426, 0.42, 23.075], [4.666, 4.251, 23.729], [10.325, 1.292, 13.849], [3.554, 6.696, 25.254], [2.781, 4.2, 22.539], [4.052, 7.137, 22.623], [8.447, 8.299, 20.321], [8.589, 9.422, 24.153], [9.933, 0.956, 23.597], [9.48, 2.456, 20.888], [8.945, 2.552, 25.831], [8.894, 10.179, 21.056], [1.881, 5.79, 23.219], [4.5, 1.442, 24.278], [2.505, 4.086, 13.922], [7.188, 1.375, 17.752], [8.222, 1.08, 24.712], [2.064, 7.602, 18.795], [10.321, 9.515, 22.818], [8.346, 4.207, 24.927], [9.572, 7.447, 16.559], [1.354, 0.81, 21.866], [6.382, 1.566, 20.504], [2.504, 7.823, 24.01], [1.499, 9.754, 23.758], [5.024, 3.29, 20.193], [5.783, 8.086, 18.593], [6.676, 0.255, 13.104], [4.963, 7.719, 15.666], [3.129, 4.488, 16.994], [2.347, 8.385, 11.274], [0.606, 1.644, 15.33], [5.848, 8.544, 14.255], [1.339, 0.405, 16.414], [0.942, 5.286, 13.785], [0.855, 0.893, 18.154], [8.419, 0.739, 13.742], [8.217, 6.616, 15.73], [1.872, 2.767, 15.143], [1.113, 2.52, 18.732], [1.439, 7.02, 16.344], [4.573, 3.393, 16.93], [6.807, 7.386, 16.725], [5.392, 4.866, 13.84], [10.009, 8.019, 19.046], [4.676, 9.855, 19.309], [3.37, 8.81, 15.627], [7.099, 9.59, 19.329], [10.042, 2.202, 16.591], [1.484, 8.234, 13.837], [3.522, 6.633, 14.812], [9.725, 5.508, 18.15], [1.393, 5.333, 18.869], [6.269, 3.809, 16.553], [0.409, 6.858, 17.993], [6.952, 6.942, 19.74], [5.445, 9.297, 16.791]]}, "run_times": ["melt and quench of 2 cells with the learned potential PET-MAD, 64 runs (174 atoms): 2,269 to 6,109 s each on 4 vCPUs (AMD EPYC, Intel Xeon).", "r²SCAN relaxation, 127 runs (174 atoms): 127 to 1,361 s each on 16 vCPUs (AMD EPYC, Intel Xeon).", "HSE06 single point, 4 runs (174 atoms): 421 to 807 s each on 16 vCPUs (AMD EPYC, Intel Xeon)."]}